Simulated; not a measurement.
{"formula": "K2MoO4", "space_group": "C2/m", "property": "electronic permittivity and Born charges", "method": {"name": "HSE06 perturbation theory, with the ions held, on the structure from r²SCAN", "program": "dft", "known_error": "In our tests of HSE06 on 19 crystals without moments, the electronic permittivity was typically 2% from the measured one, and at worst 35% too low."}, "notes": ["The indices and the reflectance, at normal incidence, hold well below the gap and above the vibrations, and the polarisability is by Clausius and Mossotti's relation. A single permittivity is a mean over directions, and the single index and the reflectance follow from the mean electronic permittivity. The principal indices are listed lowest first, and the birefringence is their spread.", "Tensors have x along a and y in the plane of a and b, and a Born tensor is that of the atom at its site's listed position, with a row for each direction of the field. An element's sites are numbered in the structure's order.", "The structure's stability wasn't tested in HSE06.", "The remaining notes are on the crystal's structure and ground state.", "In a wide-gap oxide of Ti, V, Nb, Ta, Mo or W, the gap in r²SCAN is typically 0 to 15% below the measured edge of absorption, by our tests."], "structure": {"cell": {"a": 12.344, "b": 6.052, "c": 7.513, "beta": 115.57}, "sites": [["K", "4i", 0.01, 0, 0.2352], ["K", "4i", 0.3443, 0, 0.2521], ["Mo", "4i", 0.3246, 0, 0.7751], ["O", "4i", 0.1682, 0, 0.6188], ["O", "4i", 0.4122, 0, 0.6405], ["O", "8j", 0.1422, 0.2616, 0.0746]], "relaxed_in": "r²SCAN", "starting_structure": "a measured one from the Crystallography Open Database"}, "values": {"electronic_permittivity": 2.54, "refractive_index": 1.59, "principal_refractive_indices": [1.59, 1.593, 1.6], "birefringence": 0.01, "reflectance_below_the_gap": 0.052, "electronic_polarisability_Å3_per_formula_unit": 10.3, "electronic_permittivity_tensor": [[2.53, 0, 0], [0, 2.56, 0], [0, 0, 2.53]], "born_charges_e": [{"site": "K1", "mean": 1.29, "tensor": [[1.25, 0, 0.12], [0, 1.35, 0], [0.2, 0, 1.27]]}, {"site": "K2", "mean": 1.21, "tensor": [[1.28, 0, -0.13], [0, 1.13, 0], [-0.2, 0, 1.23]]}, {"site": "Mo", "mean": 3.41, "tensor": [[3.38, 0, 0.07], [0, 3.44, 0], [0.04, 0, 3.41]]}, {"site": "O1", "mean": -1.48, "tensor": [[-2.03, 0, -0.87], [0, -0.81, 0], [-0.94, 0, -1.6]]}, {"site": "O2", "mean": -1.48, "tensor": [[-2.23, 0, 0.79], [0, -0.76, 0], [0.83, 0, -1.45]]}, {"site": "O3", "mean": -1.48, "tensor": [[-0.83, 0.06, 0.01], [0.13, -2.17, -0.89], [0.03, -0.84, -1.43]]}]}, "ground_state": {"method": "r²SCAN", "program": "dft", "energy_above_hull_meV_per_atom": 0, "magnetic_order": "none"}, "run_times": {"this_property": ["HSE06 single point (14 atoms, 12 k-points): 6 s on 16 vCPUs (Intel Xeon).", "HSE06 DFPT permittivity and Born charges with their ground state (14 atoms, 12 k-points, further k-points of its own for the field's response): 36 s on 16 vCPUs (Intel Xeon).", "Together these used 11 vCPU-minutes."]}}